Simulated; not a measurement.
{"formula": "Rb2AgBi", "space_group": "Cmcm", "property": "refractive index and optical absorption", "method": {"name": "r²SCAN+rVV10 by independent particles, moved to HSE06's gap, without excitons, local fields, phonons or spin–orbit coupling", "program": "dft", "known_error": "In our tests on 54 crystals with direct gaps over 1.2 eV, it missed the refractive index measured below the gap by 3% on average, while Abbe numbers were about a quarter too high, and absorption near the edge was often only half the measured."}, "notes": ["If p, d or f levels of Bi form a band edge, spin–orbit coupling mixes them, which can brighten a weak or forbidden transition, though not one that parity forbids.", "The onsets share the error of HSE06's gap. In our tests on 56 compounds of Tl, Pb or Bi, HSE06 without spin–orbit coupling missed the measured gap by 0.5 eV on average, and was usually too wide.", "The remaining notes are on the crystal's structure and ground state.", "The gap in r²SCAN+rVV10 is typically 20 to 30% too narrow, by our tests.", "With spin–orbit coupling a gap in r²SCAN+rVV10 is usually too narrow, so it needn't be nearer the real one than the gap without."], "caution": "Some of these results are doubtful; see the notes after them.", "values": {"refractive_index_at_long_wavelengths": 2.76, "electronic_permittivity": 7.63, "refractive_index_at_589_nm": 4.03, "refractive_index_at_589_nm_by_polarisation": {"along a": 3.48, "along b": 4.51, "along c": 4.02}, "birefringence_at_long_wavelengths": 0.524, "birefringence_at_589_nm": 1.027, "abbe_number": null, "onset_of_direct_absorption_at_1_per_μm_eV": 1.81, "onset_above_band_gap_eV": 0.48, "onset_of_direct_absorption_at_10_per_μm_eV": 2.18, "direct_absorption_at_589_nm_per_μm": 5.7, "efficiency_of_an_ideal_solar_cell_0.5_μm_thick_by_direct_absorption_percent": 18.6}, "structure": {"cell": {"a": 11.047, "b": 8.486, "c": 6.56}, "sites": [["Rb", "8g", 0.1706, 0.3453, 0.25], ["Ag", "4a", 0, 0, 0], ["Bi", "4c", 0, 0.7367, 0.25]], "relaxed_in": "r²SCAN+rVV10", "starting_structure": "a calculated one, made by putting other elements into a structure from the Materials Project or the Crystallography Open Database and relaxing it with the learned potential PET-OMat"}, "ground_state": {"method": "r²SCAN+rVV10", "program": "dft", "energy_above_hull_meV_per_atom": 0, "magnetic_order": "none"}, "notes_on_the_results": {"notes": ["Every transition is moved up by 0.21 eV, which makes the least direct gap 1.42 eV, as in HSE06. The band gap in HSE06 is 1.33 eV, and without phonons nothing is absorbed between the two.", "The transition across r²SCAN+rVV10's least direct gap, at Γ, is forbidden or nearly so: its Kane energy 2|p|²/m is under 0.01 eV. The first transition at that point whose mean Kane energy is 1 eV or more lies 0.39 eV higher.", "Direct absorption that is under 1 per μm, but can still matter in a thick piece, begins at the least direct gap of 1.42 eV.", "The polarisations' onsets lie close together: their spread, from where one reaches 1 per μm to where all do, is 0.04 eV.", "Up to 8 eV, the mean ε₂, smoothed by 0.1 eV, has peaks of 17 at 2.8 eV and 7.0 at 4.4 eV.", "Light of 589 nm lies above the direct gap, so the index there is the real part of a complex one, which we haven't tested and which can change fast with the wavelength. The mean index rises by 0.2723 from 656 to 486 nm, for an Abbe number of 11.2, which doesn't count, since the crystal absorbs at or near those wavelengths.", "Sunlight (AM1.5G) offers 35.2 mA/cm² above the band gap of 1.33 eV, of which a film 500 nm thick on a mirror, with no reflection at its front, absorbs 19.7 by direct transitions. With only the radiative loss of a perfect absorber with that gap, a film's efficiency would be 18.6%.", "Spin–orbit coupling, which is left out, narrows the least direct gap by 0.14 eV, and may move the onsets by as much. A solar cell's efficiency could be far from this one."]}, "run_times": {"this_property": ["HSE06 single point with band energies (8 atoms, 60 k-points, bands at 4 k-points): 14 s on 16 vCPUs (AMD EPYC 9R45).", "r²SCAN+rVV10 single point with independent-particle optics (8 atoms, 72 k-points, 36-point k-mesh for the optics, 104 bands, k·p interpolation between the k-points): 39 s on 4 vCPUs (AMD EPYC).", "r²SCAN+rVV10 single point with independent-particle optics (8 atoms, 72 k-points, 1 k-point for the optics, 15 empty bands): 30 s on 4 vCPUs (Intel Xeon).", "Together these used 8.3 vCPU-minutes."]}}